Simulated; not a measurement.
{"formula": "MgCu9Sb2", "space_group": "R-3m", "property": "Mössbauer parameters", "of": {"nucleus": "121Sb"}, "method": {"name": "r²SCAN", "program": "dft", "known_error": "In our tests its isomer shifts missed 16 measured ones by 0.5 mm/s on average, and its quadrupole couplings missed 83 measured ones of various elements, three of them Sb's, by 10% in the median."}, "notes": ["The parameters are for atoms at rest. Velocities are for the γ ray of 37.13 keV. The coupling is eQVzz, for the ground level's tabulated quadrupole moment Q of −543 mb (Stone, IAEA, INDC(NDS)-0833, 2021).", "The isomer shift is against InSb, from the density at the nucleus by a straight line that is fitted to the measured shifts of 16 sites. In our tests that line put InSb itself at +0.47 mm/s, and not at zero. How well it ranks similar crystals hasn't been tested.", "Spin–orbit coupling is left out, which can move the gradients at and beside Sb. In our tests it moved some heavy elements' by next to nothing, and Bi's in Bi₂Se₃ by over half."], "caution": "Some of these results are doubtful; see the notes after them.", "structure": {"cell": {"a": 4.951, "c": 24.805}, "sites": [["Mg", "3a", 0, 0, 0], ["Cu", "3b", 0, 0, 0.5], ["Cu", "6c", 0, 0, 0.3325], ["Cu", "18h", 0.1669, 0.8331, 0.2523], ["Sb", "6c", 0, 0, 0.1279]], "relaxed_in": "r²SCAN", "starting_structure": "a calculated one from the Alexandria database"}, "values": {"sites": {"Sb": {"isomer_shift_mm_per_s": -1.86, "quadrupole_coupling_mm_per_s": -1.59, "Vzz_1e21_V_per_m2": 3.63, "asymmetry": 0, "Vzz_axis": "along c"}}}, "ground_state": {"method": "r²SCAN", "program": "dft", "energy_above_hull_meV_per_atom": 142, "magnetic_order": "none"}, "notes_on_the_results": {"notes": ["At Sb, a coarser mesh of k-points changes the quadrupole coupling by 0.12 mm/s.", "By Löwdin's projections, Sb's valence shell holds 1.83 s and 3.70 p electrons, of which the p orbital along the axis of Vzz holds 1.24 electrons, and the two across it 1.23 each on average. These counts move charge from anions to cations, so they compare only between sites with like neighbours, and to about 0.03 electron. In our tests an imbalance of under 0.2 electron followed the gradient poorly. In a few test crystals an s electron was worth about −19 mm/s of shift, and a p electron +1."]}, "run_times": {"this_property": ["r²SCAN single point with electric field gradients (12 atoms, 1,323 k-points): 30 s on 16 vCPUs (Intel Xeon).", "r²SCAN single point with electric field gradients (12 atoms, 500 k-points): 63 s on 4 vCPUs (Intel Xeon).", "r²SCAN single point (12 atoms, 500 k-points): 76 s on 4 vCPUs (Intel Xeon).", "Together these used 17 vCPU-minutes."]}}